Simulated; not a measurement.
{"formula": "Ti7Bi4", "space_group": "C2/m", "property": "relaxed structure and formation energy", "method": {"name": "r²SCAN", "program": "dft", "known_error": "On compounds other than oxides and halides in our tests, it missed measured formation enthalpies by 0.06 eV per atom and volumes by 1.6% on average. Its competing phases and elements may have used any of our builds. Put on one zero, their energies agreed within 0.13 meV per atom in nine of ten, but about one magnetic run in fifty ended in another state."}, "notes": ["A learned potential took the relaxation's first steps, and DFT finished it. No distortion of lower symmetry was looked for, except any that an order of spins or orbitals brings, so the crystal may be unstable against one.", "The values with spin–orbit coupling rest on a further run, with no atom moved and the spins started along c. All the others leave it out. In our tests on four compounds of Pb, formation energies lay 0.12 eV per atom below measured enthalpies on average without the coupling, and 0.03 below with it.", "The hull is built from a list of measured and predicted phases of these elements, in the same method. Most of those were relaxed by a learned potential and then loosely by DFT, which in a few left the potential's cell as it was.", "In our tests the cohesive energies of 22 transition metals missed by 0.4 eV per atom on average, and a compound carries its elements' errors in proportion.", "Without spin–orbit coupling, which lowers free atoms of Tl, Pb, Bi and Po, the cohesive energy is too high.", "The states at the Fermi level are averaged over about 0.1 eV.", "A label such as Ti1 counts that element's sites, in the structure's order.", "The formation energy is relative to ω-Ti (lower in r²SCAN than its usual form) and rhombohedral Bi.", "r²SCAN can give a metal moments that are too large, or that the real one lacks, and can choose the wrong order."], "caution": "Some of these results are doubtful; see the notes after them.", "structure": {"cell": {"a": 14.872, "b": 4.264, "c": 15.343, "beta": 104.65}, "sites": [["Ti", "2a", 0, 0, 0], ["Ti", "2d", 0, 0.5, 0.5], ["Ti", "4i", 0.0065, 0, 0.6185], ["Ti", "4i", 0.1674, 0, 0.5219], ["Ti", "4i", 0.1549, 0, 0.2668], ["Ti", "4i", 0.2286, 0, 0.7761], ["Ti", "4i", 0.3796, 0, 0.043], ["Ti", "4i", 0.4276, 0, 0.8735], ["Bi", "4i", 0.0444, 0, 0.8215], ["Bi", "4i", 0.1985, 0, 0.0898], ["Bi", "4i", 0.3512, 0, 0.3471], ["Bi", "4i", 0.3648, 0, 0.6123]], "relaxed_in": "r²SCAN", "before_relaxation": {"source": "a guess, made by putting other elements into another crystal's structure, and relaxing or resizing it with learned potentials", "space_group": "C2/m", "cell": {"a": 16.891, "b": 3.725, "c": 14.745, "beta": 104.26}, "sites": [["Ti", "2a", 0, 0, 0], ["Ti", "2d", 0, 0.5, 0.5], ["Ti", "4i", 0.0018, 0, 0.6509], ["Ti", "4i", 0.1935, 0, 0.5445], ["Ti", "4i", 0.1986, 0, 0.3046], ["Ti", "4i", 0.2168, 0, 0.7993], ["Ti", "4i", 0.3189, 0, 0.0398], ["Ti", "4i", 0.4262, 0, 0.8141], ["Bi", "4i", 0.0641, 0, 0.8458], ["Bi", "4i", 0.1662, 0, 0.1033], ["Bi", "4i", 0.3686, 0, 0.3391], ["Bi", "4i", 0.3739, 0, 0.6028]]}}, "values": {"formation_energy_eV_per_atom": -0.197, "energy_above_hull_meV_per_atom": 54, "cohesive_energy_eV_per_atom": 4.01, "band_gap_eV": 0.0, "states_at_fermi_level_per_eV_per_atom": 0.61, "unenhanced_sommerfeld_coefficient_mJ_per_K2_per_mol_of_atoms": 1.44, "density_g_per_cm3": 8.26, "volume_Å3_per_atom": 21.4, "magnetic_order": "antiferromagnetic", "kind_of_order_is_decided_in_this_method": true, "net_moment_μB_per_formula_unit": 0.0, "formation_energy_with_spin_orbit_eV_per_atom": -0.164, "band_gap_with_spin_orbit_eV": 0.0, "states_at_fermi_level_with_spin_orbit_per_eV_per_atom": 0.6, "dimensions_of_bonding": 3, "is_polar": false, "nearest_neighbours_Å": {"Ti–Bi": 2.79, "Ti–Ti": 2.79}, "neighbours": {"Ti1": "8 Ti (4 at 2.90 and 4 at 2.96 Å) and 4 Bi (2 at 2.93 and 2 at 2.98 Å) [cuboctahedron]", "Ti2": "8 Ti (4 at 2.79 and 4 at 3.23 Å) and 4 Bi (2 at 2.79 and 2 at 2.96 Å) [cuboctahedron]", "Ti3": "5 Ti at 2.79 to 3.31 Å and 5 Bi (2 at 2.96, 2 at 2.98 and 1 at 3.02 Å)", "Ti4": "5 Bi (1 at 2.91, 2 at 2.92 and 2 at 2.99 Å) and 6 Ti at 2.92 to 3.45 Å", "Ti5": "5 Bi at 2.87 to 2.95 Å and 5 Ti (2 at 2.93, 2 at 3.06 and 1 at 3.31 Å)", "Ti6": "5 Bi (2 at 2.90, 2 at 2.97 and 1 at 2.99 Å) and 3 Ti (2 at 2.93 and 1 at 2.96 Å)", "Ti7": "4 Ti (1 at 2.83, 1 at 2.87 and 2 at 2.96 Å) and 5 Bi (1 at 2.96, 2 at 2.97 and 2 at 2.99 Å)", "Ti8": "7 Ti at 2.83 to 3.06 Å and 4 Bi (2 at 2.98 and 2 at 2.99 Å)", "Bi1": "8 Ti at 2.93 to 3.02 Å", "Bi2": "9 Ti at 2.93 to 2.99 Å", "Bi3 and Bi4": "8 Ti at 2.79 to 2.99 Å"}, "shortest_distances_of_other_pairs_Å": {"Bi–Bi": 3.96}, "lowest_mixture_of_other_formulas": [{"formula": "Ti2Bi", "space_group": "I4/mmm", "share_of_atoms": 0.727, "formation_energy_eV_per_atom": -0.248, "structure_is_from": "the Materials Project"}, {"formula": "Ti5Bi4", "space_group": "I4/m", "share_of_atoms": 0.273, "formation_energy_eV_per_atom": -0.259, "structure_is_from": "Alexandria"}], "energy_above_that_mixture_meV_per_atom": 54}, "notes_on_the_results": {"notes": ["The crystal's relaxation moved far from the starting structure.", "Another structure of this formula, one built by analogy with a form of Ti₇P₄, in space group C2/m too but with its atoms arranged differently, lies 45 meV per atom above the crystal.", "In its magnetic order, a distortion shifts atoms by up to 0.04 Å, which is averaged out in the structure that is given."]}, "run_times": {"relaxation_and_ground_state": ["The learned potential PET-MAD, first guess at the structure, which DFT may not use (22 atoms): 19 s on 4 vCPUs (AMD EPYC).", "r²SCAN single point, with its SCF unconverged (22 atoms, 24 k-points, spin-polarised): 6.7 min on 4 vCPUs (Intel Xeon).", "r²SCAN single point, 12 runs (22 atoms, spin-polarised): from 86 s to 57 min (both of those: 144 k-points, light settings) on 16 vCPUs (Intel Xeon), summing to 3.6 h.", "r²SCAN single point (22 atoms, 144 k-points, spin-polarised, light settings): 7.6 min on 32 vCPUs (Intel Xeon).", "r²SCAN relaxation, 7 runs (spin-polarised): from 66 s (22 atoms, 80 k-points, 2 steps) to 18 min (44 atoms, 50 k-points, 11 steps) on 16 vCPUs (Intel Xeon), summing to 47 min.", "r²SCAN single point, 81 runs: from 23 s (22 atoms, 144 k-points, light settings) to 14 min (44 atoms, 120 k-points, spin-polarised) on 16 vCPUs (Intel Xeon), summing to 3.5 h.", "r²SCAN single point with band energies (44 atoms, 120 k-points, bands at 169 k-points, spin-polarised): 21 min on 16 vCPUs (Intel Xeon).", "r²SCAN single point with density of states (44 atoms, 24 k-points, 192-point k-mesh for the density of states, spin-polarised): 3.8 min on 16 vCPUs (Intel Xeon).", "r²SCAN+SOC single point with density of states (44 atoms, 24 k-points, 192-point k-mesh for the density of states): 24 min on 16 vCPUs (Intel Xeon).", "Together these used 143 vCPU-hours."]}}